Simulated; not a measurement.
{"property": "energy of a planar fault", "host": "Al", "host_structure": "fcc", "fault": "coherent twin boundary on (1 1 1)", "condition": "−3% of normal strain", "series": ["The coherent twin boundary on (1 1 1) in fcc Al, by normal strain"], "definition": "The energy is the excess over the perfect crystal, for each unit of the fault's area. The strain lies along the normal, with the plane's lattice held. Every functional's energy is at r²SCAN's constant normal stress, and counts the work done against that, which is most of the strain's effect, so their agreement on it says little.", "method": "r²SCAN, with plane waves and PAW, in a periodic cell of 16 atoms with no vacuum, and two boundaries in its 36 Å. The stacking defines the structure, so none was searched for. The atoms and the cell relaxed along the normal, keeping the threefold symmetry. The plane waves faded out smoothly about a cutoff of 300 eV, with Gaussian smearing of 0.2 eV, and energies are taken to zero width. It was relaxed on 22×22×2 k-points, and its energy is on 39×39×3. The DFT code's search for lower electronic states ran on each final structure, and included magnetic ones. PBEsol, RPBE and LDA repeated it as single points on r²SCAN's structures, at 300, 300 and 300 eV. The structures were scaled by 1.005 for PBEsol, 1.018 for RPBE and 0.997 for LDA, which brings the pure host to that functional's own volume. There is no spin–orbit coupling, and no vibration or temperature. Neighbours are listed out to 3.45 Å, or to 1.22 times the nearest one's distance if that is more.", "known_errors": "Against measured intrinsic faults in eight fcc metals, three of them from compilations, the median error was 7% (11 mJ/m²) in r²SCAN, 9% in PBEsol and 21% in RPBE. Other stackings weren't checked, nor any hcp metal but Co. Cells half as long again moved 14 faults' energies by 1.2 mJ/m² (0.5%) on average, and at most by 9 (2.5%). A metal's expansion is an estimate, corrected by the finer mesh's stress and a guessed stiffness, and can differ by 0.05 Å from its relaxed structure's. The effect of strain or of carriers hasn't been checked against measurements.", "fault_energy_mJ_per_m2": {"r2SCAN": 75.4, "PBEsol": 67.8, "RPBE": 65.2, "LDA": 71.3}, "agreement": "The methods agree on the sign. They span 10.2, or 15% of their mean size.", "at_the_fault_r2SCAN": {"energy_for_each_cell_of_the_plane_meV": 32.5, "area_of_that_cell_ang2": 6.91, "on_the_coarser_mesh_mJ_per_m2": 84.4, "expansion_along_the_normal_ang": 0.03, "layers_by_cubic_or_hexagonal_stacking": "cccchccccccchccc", "nearest_inequivalent_atoms": [{"element": "Al", "height_ang": -4.48, "stacking": "cubic", "neighbours_ang": "3 Al at 2.763, 3 Al at 2.768, 6 Al at 2.825", "bader_charge_e": -0.01}, {"element": "Al", "height_ang": -2.25, "stacking": "cubic", "neighbours_ang": "3 Al at 2.763, 3 Al at 2.779, 6 Al at 2.825", "bader_charge_e": 0.04}, {"element": "Al", "height_ang": 0.0, "stacking": "hexagonal", "neighbours_ang": "6 Al at 2.779, 6 Al at 2.825", "bader_charge_e": -0.07}]}, "perfect_crystal_r2SCAN": {"space_group": "Fm-3m (225)", "unstrained_cell_to_which_the_indices_refer": {"a_ang": 3.995, "b_ang": 3.995, "c_ang": 3.995, "alpha": 90.0, "beta": 90.0, "gamma": 90.0}, "bulk_modulus_at_fixed_shape_and_sites_GPa": 92, "stress_xx_yy_zz_GPa_tension_positive": [-2.1, -2.1, -5.2], "atoms": [{"element": "Al", "neighbours_ang": "6 Al at 2.769, 6 Al at 2.825", "bader_charge_e": 0.0}]}, "structure_r2SCAN": {"space_group": "P6_3/mmc (194)", "cell_ang": [[2.825, 0.0, 0.0], [1.412, 2.446, 0.0], [0.0, 0.0, 35.811]], "atoms_ang": ["Al 0.000 0.000 -0.006", "Al 2.825 1.631 2.230", "Al 1.412 0.815 4.466", "Al 0.000 0.000 6.696", "Al 2.825 1.631 8.946", "Al 0.000 0.000 11.196", "Al 1.412 0.815 13.427", "Al 2.825 1.631 15.663", "Al 0.000 0.000 17.899", "Al 1.412 0.815 20.135", "Al 2.825 1.631 22.371", "Al 0.000 0.000 24.601", "Al 1.412 0.815 26.852", "Al 0.000 0.000 29.102", "Al 2.825 1.631 31.332", "Al 1.412 0.815 33.568"]}, "run_times": ["r²SCAN relaxation of the perfect crystal, in the DFT code (1 atoms): 9 s on 8 vCPUs (AMD EPYC).", "r²SCAN relaxation of a fault, with single points of it and of the perfect crystal, in the DFT code (16 atoms): 51 s on 16 vCPUs (AMD EPYC).", "PBEsol search for the perfect crystal's volume, in the DFT code (1 atoms): 4 s on 8 vCPUs (AMD EPYC).", "PBEsol single points on r²SCAN's structures, in the DFT code (16 atoms): 25 s on 16 vCPUs (AMD EPYC).", "RPBE search for the perfect crystal's volume, in the DFT code (1 atoms): 5 s on 8 vCPUs (AMD EPYC).", "RPBE single points on r²SCAN's structures, in the DFT code (16 atoms): 27 s on 16 vCPUs (AMD EPYC).", "LDA search for the perfect crystal's volume, in the DFT code (1 atoms): 4 s on 8 vCPUs (AMD EPYC).", "LDA single points on r²SCAN's structures, in the DFT code (16 atoms): 34 s on 16 vCPUs (AMD EPYC)."]}